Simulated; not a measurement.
{"formula": "LiInCl4", "space_group": "C2/m", "property": "orbital make-up of the electronic states", "method": {"name": "r²SCAN+rVV10, with Löwdin's projections of the states", "program": "our DFT code", "known_error": "In our tests on 61 crystals, our DFT code and VASP agreed within 0.05 eV on a centre and 1 point on a share nine times in ten, but another choice of orbitals often changes a share by 10 to 60% of itself, and typically moves a centre by 0.1 eV, or by 0.3 for an early metal's d and 0.7 for a metal's p."}, "notes": ["Our DFT code projects the states on free atoms' orbitals, made orthogonal by Löwdin's method, and our own script averages over energy, so counts and shares are approximate.", "A shell's centre is the mean energy of the middle 80% of its filled states, over all its element's atoms, and its marks are the means around their 10% and 90% points. Its count includes its share of the bonds, so a formally empty shell has one too.", "Energies are from the valence-band top, and states are counted down to −17 eV. A shell may have gaps between its marks, so its centre is a mean and needn't be a level. Weight in a distant band can pull a mark far out, and the centre too.", "The shares of the highest filled and the lowest empty state are means over any states that are degenerate with them. Those within 0.3 eV can differ, since a flatter band nearby can outweigh that state.", "The rest of the states lies in shells that aren't named, such as most elements' outer s, or in no orbital, as between the atoms. Most metals' empty p shells aren't projected on, so their neighbours' counts and shares take in part of that weight.", "These states are calculated without spin–orbit coupling, which would split In 5p.", "The remaining notes are on the crystal's structure and ground state.", "The gap of a halide in r²SCAN+rVV10 is typically 25 to 35% too narrow, by our tests."], "caution": "The crystal's structure or ground state is in some doubt; see the notes after the results.", "values": {"filled_shells": {"In 5s": {"electrons_per_atom": 0.8, "centre_eV": -5.77, "lower_mark_eV": -14.4, "upper_mark_eV": -4.3}, "In 5p": {"electrons_per_atom": 1.4, "centre_eV": null, "lower_mark_eV": null, "upper_mark_eV": -2.0}, "Cl 3p": {"electrons_per_atom": 5.5, "centre_eV": -1.43, "lower_mark_eV": -3.4, "upper_mark_eV": -0.3}}, "shares_within_0.3_eV_of_the_valence_band_top_percent": {"Cl 3p": 99, "the rest": 1}, "shares_within_0.3_eV_of_the_conduction_band_bottom_percent": {"In 5s": 49, "Cl 3p": 32, "In 5p": 1, "the rest": 18}, "shares_of_the_highest_filled_state_percent": {"Cl 3p": 99, "the rest": 1}, "shares_of_the_lowest_empty_state_percent": {"In 5s": 49, "Cl 3p": 30, "the rest": 21}}, "structure": {"cell": {"a": 13.342, "b": 3.727, "c": 6.327, "beta": 118.89}, "sites": [["Li", "2a", 0, 0, 0], ["In", "2d", 0, 0.5, 0.5], ["Cl", "4i", 0.1252, 0, 0.4641], ["Cl", "4i", 0.3855, 0, 0.0602]], "relaxed_in": "r²SCAN+rVV10", "starting_structure": "a calculated one from the Alexandria database"}, "ground_state": {"method": "r²SCAN+rVV10", "program": "our DFT code", "energy_above_hull_meV_per_atom": 8, "magnetic_order": "none"}, "notes_on_the_results": {"notes": ["Part of In 5p lies far down, among the s bands, which pull its lower mark down to −14.3 eV, and can pull its centre too, which comes out at −6.99 eV, so neither is given as a value.", "The remaining notes are on the crystal's structure and ground state.", "Learned potentials relaxed some other structures of this formula and put them higher, and DFT didn't calculate them, so one may still be lower."]}, "run_times": {"this_property": ["Our DFT code, r²SCAN+rVV10 single point with density of states (6 atoms, 245 k-points, 2,560-point k-mesh for the density of states): 26 s on 16 vCPUs (Intel Xeon)."]}}